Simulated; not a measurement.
{"material": "amorphous Si₅₀P₃₀K₂₀ oxide", "nominal_atomic_percent": {"K": 7.02, "O": 64.91, "P": 10.53, "Si": 17.54}, "how_its_cells_were_made": "The learned potential PET-MAD-S 1.6 cooled 6 melts of about 103 atoms (starting temperature 3800 to 4500 K) at 83 to 98 K/ps, with its pressure corrected to DFT's, to 45% of their starting temperature, and then to 300 K in a few ps. VASP, in r²SCAN+rVV10 without spin, then relaxed each glass's atoms and volume at 0 K. Springs kept the hot anions from pairing. So fast a quench leaves more disorder than a real glass has, and the composition may really crystallise or unmix.", "cell": "Number 6 of 6. One cell's values scatter about the glass's.", "atoms_in_the_cell": {"K": 7, "O": 67, "P": 11, "Si": 18}, "structure": {"method": "A learned potential's quench, last relaxed in r²SCAN+rVV10 by our DFT code.", "cubic_cell_side_angstrom": 11.374, "positions_angstrom": {"K": [[2.42, 7.17, 3.3], [5.87, 6.24, 1.88], [2.27, 2.84, 6.99], [5.64, 1.79, 7.03], [7.27, 5.03, 9.22], [6.08, 5.36, 5.83], [2.16, 0.68, 3.69]], "O": [[2.01, 8.18, 9.12], [10.46, 0.16, 8.08], [11.15, 4.84, 5.62], [0.15, 2.46, 4.58], [6.59, 7.13, 7.63], [11.34, 8.73, 10.72], [4.37, 9.98, 1.1], [4.54, 4.13, 7.9], [8.83, 4.72, 7.2], [9.39, 3.35, 11.34], [6.48, 11.04, 2.39], [10.11, 0.41, 4.88], [3.75, 2.78, 4.87], [10.34, 2.13, 6.66], [4.94, 7.87, 5.24], [2.26, 2.5, 0.99], [10.11, 10.94, 0.23], [8.3, 4.07, 2.28], [3.38, 0.6, 8.05], [10.78, 4.51, 3.04], [6.94, 2.66, 0.75], [9.56, 2.27, 9.01], [2.47, 4.48, 9.29], [4.64, 5.63, 9.99], [7.18, 7.29, 10.84], [1.21, 10.6, 6.55], [1.9, 8.02, 6.46], [9.03, 1.45, 1.76], [4.59, 2.79, 0.08], [3.92, 3.7, 2.29], [3.43, 6.34, 7.86], [6.35, 2.46, 9.66], [1.3, 10.83, 9.1], [3.5, 10.43, 10.09], [9.4, 8.56, 1.17], [0.06, 7.52, 2.27], [6.6, 9.17, 9.16], [4.3, 5.42, 4.04], [11.22, 4.22, 9.68], [2.41, 8.51, 0.29], [6.79, 9.69, 0.19], [4.19, 1.16, 1.97], [1.87, 4.37, 3.94], [0.28, 1.22, 1.64], [8.98, 2.69, 4.56], [5.85, 0.61, 11.28], [9.51, 8.52, 3.64], [0.85, 6.11, 8.11], [7.98, 10.46, 4.26], [1.11, 6.31, 10.73], [9.13, 6.46, 2.28], [0.14, 1.81, 10.67], [8.37, 8.94, 7.42], [10.95, 9.01, 7.96], [1.9, 11.08, 0.69], [8.16, 0.94, 7.37], [2.44, 1.3, 10.26], [10.13, 9.59, 5.65], [3.72, 9.92, 6.19], [9.95, 7.02, 6.43], [1.98, 9.53, 4.21], [5.55, 10.28, 4.56], [6.68, 8.59, 2.99], [8.8, 9.18, 10.19], [8.81, 5.47, 4.62], [10.26, 10.66, 2.78], [6.05, 9.55, 6.85]], "P": [[9.99, 7.77, 2.39], [10.1, 1.91, 5.07], [2.71, 0.16, 9.28], [6.91, 8.55, 7.73], [3.91, 5.12, 8.81], [3.75, 2.46, 1.42], [5.97, 2.14, 11.03], [6.73, 9.96, 3.5], [9.5, 1.34, 7.76], [7.34, 8.71, 10.51], [5.0, 9.26, 5.66]], "Si": [[3.55, 4.05, 3.96], [9.26, 5.06, 3.14], [3.01, 10.02, 0.24], [10.01, 9.37, 11.29], [1.04, 5.25, 9.49], [9.86, 8.54, 6.82], [0.29, 10.46, 7.86], [10.28, 0.4, 1.63], [9.64, 10.18, 4.21], [2.13, 9.48, 5.74], [5.78, 10.74, 0.94], [1.35, 1.27, 0.3], [8.5, 2.87, 1.23], [0.34, 4.11, 4.29], [10.47, 2.9, 10.21], [1.35, 7.91, 10.59], [9.64, 5.43, 6.08], [2.04, 7.19, 7.83]]}}, "density": {"method": "The volume that VASP's r²SCAN+rVV10 gave after the learned potential's quench.", "known_error": "It was 4% from the measured density (root mean square) in 45 oxide glasses and dense films.", "g_per_cm3": 2.47}, "thermal_conductivity": {"method": "Calculated by the harmonic theory of Allen and Feldman, in r²SCAN+rVV10 without spin, by our plane-wave PAW DFT code. That relaxed the cell's atoms again at its volume, to 0.003 eV/Å, and found its force constants by perturbation theory, at 500 eV and Γ. They were interpolated to 4×4×4 wavevectors, with the long-ranged forces of the Born charges. A mode's diffusivity sums its couplings to the others by the heat flux, and we gave that sum's delta function a Gaussian's standard deviation of 1.4 meV, which is four spacings of the lower half of the modes. The modes have Bose–Einstein statistics, and the structure is frozen at every temperature. Anharmonicity, the long free paths of sound waves, any electrons' heat and a film's interfaces are left out.", "known_error": "It usually reads low, and it failed its check on films. For about 55 bulk oxide glasses at room temperature, it gave a median 0.8 of the measured value, and 0.65 to 1.1 for eight in ten. About a quarter of those were measured as diffusivities, which we multiplied by our own heat capacities. For 19 oxide and nitride films the median was 0.8 too, but that range was 0.5 to 1.6, and it predicted the changes between one laboratory's films no better than assuming none. In–Zn and In–Ga–Zn oxides read 0.45 to 0.75, and no oxide of Hf or Zr could be checked. Other temperatures are nearly unchecked, and the cold values can be much lower still, as Si₃N₄'s was at 100 K.", "at_300_k_w_per_m_k": 0.67, "along_x_y_and_z_at_300_k_w_per_m_k": [0.669, 0.686, 0.654], "by_temperature_w_per_m_k": {"100 K": 0.36, "150 K": 0.477, "200 K": 0.561, "250 K": 0.622, "300 K": 0.67, "400 K": 0.737, "500 K": 0.781, "600 K": 0.81}}, "dielectric_response": {"method": "Perturbation theory in r²SCAN+rVV10 by our DFT code, on a shifted 2×2×2 mesh, with the ions' part from the harmonic modes at Γ. One soft mode can dominate that part in a cell.", "known_error": "These weren't themselves checked against measurements. In 356 oxide cells both constants were a median 2% above those of a method in VASP, whose static constant erred by about 25% against measured oxides. That one was 1.6 to 1.8 times too high for five of nine films with much La or Zr, and only 0.4 to 0.6 of the four highest measured constants, those of Nb₂O₅, SrTa₂O₆, LaLuO₃ and a bismuth borate.", "electronic_dielectric_constant": 2.28, "static_dielectric_constant": 5.79, "mean_born_charges_e": {"K": 1.21, "O": -1.56, "P": 3.38, "Si": 3.28}}, "run_times": ["r²SCAN+rVV10 relaxation, perturbation theory with a field and Allen–Feldman sums in our DFT code (103 atoms): 456 s on 16 vCPUs (AMD EPYC)."]}